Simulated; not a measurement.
{"formula": "Ca2CoNi3As4", "space_group": "P-4m2", "property": "electric field gradients and quadrupole couplings", "method": {"name": "r²SCAN", "program": "our DFT code", "known_error": "In our tests on 74 crystals, none a known magnet or with a U, 83 quadrupole couplings lay typically 10% from the measured ones, but small ones can be far off, and in four salts with nearly degenerate d orbitals Fe's Mössbauer splittings were mostly 1.6 to 3 times too large."}, "notes": ["The gradients are for atoms at rest. Vzz is the tensor's principal value of largest size. A coupling is the size of eQVzz/h, for the isotope's tabulated quadrupole moment Q (Stone, IAEA, INDC(NDS)-0833, 2021). A site's number counts its element's sites in the structure's order.", "The gradients are those of the magnetic state, whose order, uneven filling of the orbitals or slight distortion can give a site a gradient or an asymmetry that the structure's symmetry forbids. Where it makes a site's atoms differ, the largest is given. An NQR line leaves out the hyperfine field of that order, which would split it.", "The remaining notes are on the crystal's structure and ground state.", "r²SCAN puts the magnetic metals Cr, Fe and Co too low in energy beside many of their compounds, so one that has been made can seem unstable, most of all where that element is among its competing phases.", "r²SCAN can give a metal moments that are too large, or that the real one lacks, and can choose the wrong order."], "caution": "Some of these results are doubtful; see the notes after them.", "values": {"sites": {"Ca": {"Vzz_1e21_V_per_m2": 0.43, "asymmetry": 0.37, "isotope": "43Ca", "quadrupole_coupling_size_MHz": 0.423, "highest_NQR_line_MHz": 0.089}, "Co": {"Vzz_1e21_V_per_m2": -4.69, "asymmetry": 0.0, "isotope": "59Co", "quadrupole_coupling_size_MHz": 47.6, "highest_NQR_line_MHz": 10.2}, "Ni1": {"Vzz_1e21_V_per_m2": -3.28, "asymmetry": 0.0, "isotope": "61Ni", "quadrupole_coupling_size_MHz": 12.8, "highest_NQR_line_MHz": 6.42}, "Ni2": {"Vzz_1e21_V_per_m2": -2.07, "asymmetry": 0.09, "isotope": "61Ni", "quadrupole_coupling_size_MHz": 8.1, "highest_NQR_line_MHz": 4.06}, "As1": {"Vzz_1e21_V_per_m2": -13.1, "asymmetry": 0.0, "Vzz_axis": "along c", "isotope": "75As", "quadrupole_coupling_size_MHz": 98.4, "highest_NQR_line_MHz": 49.2}, "As2": {"Vzz_1e21_V_per_m2": -13.4, "asymmetry": 0.0, "Vzz_axis": "along c", "isotope": "75As", "quadrupole_coupling_size_MHz": 101, "highest_NQR_line_MHz": 50.4}, "As3": {"Vzz_1e21_V_per_m2": 0.92, "asymmetry": 0.28, "Vzz_axis": "at right angles to c", "isotope": "75As", "quadrupole_coupling_size_MHz": 6.91, "highest_NQR_line_MHz": 3.5}}}, "structure": {"cell": {"a": 4.104, "c": 9.62}, "sites": [["Ca", "2g", 0, 0.5, 0.2495], ["Co", "1a", 0, 0, 0], ["Ni", "1b", 0.5, 0.5, 0], ["Ni", "2g", 0, 0.5, 0.6218], ["As", "1c", 0.5, 0.5, 0.5], ["As", "1d", 0, 0, 0.5], ["As", "2g", 0, 0.5, 0.8676]], "relaxed_in": "r²SCAN", "starting_structure": "a calculated one from the Alexandria database"}, "ground_state": {"method": "r²SCAN", "program": "our DFT code", "energy_above_hull_meV_per_atom": 12, "magnetic_order": "ferromagnetic", "kind_of_order_is_decided_in_this_method": false}, "notes_on_the_results": {"notes": ["By Löwdin's projections, As1's p orbital along the axis of Vzz holds 1.40 electrons, and the two across it 1.14 each on average; As2's p orbital along the axis of Vzz holds 1.40 electrons, and the two across it 1.14 each on average; As3's p orbital along the axis of Vzz holds 1.35 electrons, and the two across it 1.33 each on average. These counts move charge from anions to cations, so they compare only between sites with like neighbours, and to about 0.03 electron. In our tests such counts followed large changes of a gradient, but not always those of about 10%.", "The gradient at Ni1 and Ni2 is less sure than the known error says. In our repeats of gradients over 0.3 × 10²¹ V/m² that passed our other checks, our DFT code's and VASP's sizes differed by over a quarter at 17 of 48 sites of Ni and 12 of 44 of Ir, against 4% of all others.", "At Ca, Co, Ni1 and Ni2, a coarser mesh of k-points may change the gradient by up to a quarter, or by 0.04 × 10²¹ V/m² where it is small.", "The remaining notes are on the crystal's structure and ground state.", "The magnetic order is undecided, since the lowest states are too close to rank with confidence."]}, "run_times": {"this_property": ["Our DFT code, r²SCAN single point with electric field gradients, 2 runs (10 atoms, spin-polarised): 87 s (1,152 k-points) and 2.6 min (2,352 k-points) on 16 vCPUs (AMD EPYC).", "Our DFT code, r²SCAN single point (10 atoms, 576 k-points, spin-polarised): 49 s on 16 vCPUs (AMD EPYC).", "Together these used 77 vCPU-minutes."]}}